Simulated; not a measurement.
{"series": "SiCl2OCH(CH3)2* → SiClOCH(CH3)2* + Cl*, on the clean faces of conductors", "what_changes": "the face", "about": "These values are gathered from the members' own records, and the series may have further members that aren't given here. A pair of members is compared in the methods that have both. The methods disagree on it if two put it in opposite orders, each by more than any stated margin, and it's otherwise too close to tell if one is within that margin. Signs are counted likewise. A percentage is null where the mean size is within the margin. Agreement between methods doesn't show that they're right.", "quantities": [{"quantity": "the reaction's energy, in eV", "methods_and_checks": ["Plane-wave PAW DFT. rev-vdW-DF2 made the structures and vibrations, from starts that learned potentials proposed, and r²SCAN+rVV10, optB88-vdW and RPBE are single points on those structures. optB88-vdW is close kin to rev-vdW-DF2, so their agreement shows little, and RPBE has no dispersion, so it binds large fragments too weakly. A star marks what is adsorbed. Each fragment is alone in its cell on a clean face, where a film that grows is crowded and rough. Energies are electronic, with no zero-point energy unless they say so. Against 9 binding energies of H, O and small molecules on Ru, Rh and Ir, derived from measurements, the mean absolute error was 0.33 eV (29% of the mean size) in rev-vdW-DF2, 0.49 (43%) in r²SCAN+rVV10, 0.33 (29%) in optB88-vdW and 0.29 (25%) in RPBE. In rev-vdW-DF2, all of them were too strong. RPBE's error is mostly that of NH₃ and two alkanes, which it binds too weakly or not at all. In rev-vdW-DF2, 7 differences between them of over 0.2 eV (0.61 on average) were 25% off, and 100% had the right sign. So rev-vdW-DF2 missed our pass mark (0.2 eV and 25%, with differences under 50% off and 85% right in sign). Trends between faces are barely tested. No measured case had a halogen, a precursor or a large ligand, or was on Mo or a compound."], "members": [{"member": "C49-TiSi₂(021)", "rev-vdW-DF2": -0.42, "r²SCAN+rVV10": -0.47, "optB88-vdW": -0.32, "RPBE": -0.5}, {"member": "C54-TiSi₂(111)", "rev-vdW-DF2": 0.33, "r²SCAN+rVV10": 0.35, "optB88-vdW": 0.38, "RPBE": 0.18}, {"member": "C54-TiSi₂(131)", "rev-vdW-DF2": -0.86, "r²SCAN+rVV10": -1.06, "optB88-vdW": -0.83, "RPBE": -0.96}, {"member": "Ti₅Si₃(0001)", "note": "SiCl2OCH(CH3)2* has no spin in r²SCAN+rVV10, which would make the slab a stronger magnet. Its energy includes rev-vdW-DF2's change with spin less the clean slab's, of -0.01 eV. SiCl2OCH(CH3)2* had the program's warning on its electronic state: unconfirmed state. SiClOCH(CH3)2* has no spin in r²SCAN+rVV10, which would make the slab a stronger magnet. Its energy includes rev-vdW-DF2's change with spin less the clean slab's, of -0.01 eV. SiClOCH(CH3)2* had the program's warning on its electronic state: unconfirmed state. Cl* has no spin in r²SCAN+rVV10, which would make the slab a stronger magnet. Its energy includes rev-vdW-DF2's change with spin less the clean slab's, of -0.03 eV. Cl* had the program's warning on its electronic state: unconfirmed state.", "rev-vdW-DF2": -1.41, "r²SCAN+rVV10": -1.36, "optB88-vdW": -1.39, "RPBE": -1.16}], "agreement": {"margin": 0.05, "all methods but RPBE": {"on_each_member's_sign": {"agree": 4, "disagree": 0}, "on_each_pair's_order": {"agree": 6, "disagree": 0}}, "all methods": {"on_each_member's_sign": {"agree": 4, "disagree": 0}, "on_each_pair's_order": {"agree": 6, "disagree": 0}}, "r²SCAN+rVV10 against rev-vdW-DF2": {"on_each_member's_sign": {"agree": 4, "disagree": 0}, "on_each_pair's_order": {"agree": 6, "disagree": 0}, "mean_difference": -0.045, "mean_absolute_difference_as_percent_of_the_mean_size": 10.6, "mean_absolute_difference_in_changes_between_members_as_percent_of_their_mean_size": 14.5}, "optB88-vdW against rev-vdW-DF2": {"on_each_member's_sign": {"agree": 4, "disagree": 0}, "on_each_pair's_order": {"agree": 6, "disagree": 0}, "mean_difference": 0.05, "mean_absolute_difference_as_percent_of_the_mean_size": 6.6, "mean_absolute_difference_in_changes_between_members_as_percent_of_their_mean_size": 4.6}, "RPBE against rev-vdW-DF2": {"on_each_member's_sign": {"agree": 4, "disagree": 0}, "on_each_pair's_order": {"agree": 6, "disagree": 0}, "mean_difference": -0.02, "mean_absolute_difference_as_percent_of_the_mean_size": 19.2, "mean_absolute_difference_in_changes_between_members_as_percent_of_their_mean_size": 21.6}}}, {"quantity": "the barrier, as the rise from the reactants to the highest of them, the top and the products, in eV", "methods_and_checks": ["Plane-wave PAW DFT. rev-vdW-DF2 made the structures and vibrations, from starts that learned potentials proposed, and r²SCAN+rVV10, optB88-vdW and RPBE are single points on those structures. optB88-vdW is close kin to rev-vdW-DF2, so their agreement shows little, and RPBE has no dispersion, so it binds large fragments too weakly. A star marks what is adsorbed. Each fragment is alone in its cell on a clean face, where a film that grows is crowded and rough. Energies are electronic, with no zero-point energy unless they say so. Against 15 barriers of small molecules on Ru, Rh, Ir and NiAl, derived from measurements (three are those of functionals that match molecular beams, one of them RPBE), the mean absolute error was 0.41 eV (46% of the mean size) in rev-vdW-DF2, 0.50 (55%) in r²SCAN+rVV10, 0.35 (39%) in optB88-vdW and 0.16 (18%) in RPBE. On average rev-vdW-DF2 put the 7 from the gas 0.56 eV (77%) too low, the 5 splittings on the surface 0.29 eV (31%) too low and the 3 recombinations 0.28 eV (22%) too high. In rev-vdW-DF2, 29 differences between them of over 0.2 eV (0.87 on average) were 58% off, and 86% had the right sign. So rev-vdW-DF2 missed our pass mark (0.2 eV and 25%, with differences under 50% off and 85% right in sign). RPBE met it. Trends between faces are barely tested. No measured case had a halogen, a precursor or a large ligand, or was on Mo or a silicide."], "members": [{"member": "C49-TiSi₂(021)", "rev-vdW-DF2": 0.34, "r²SCAN+rVV10": 0.49, "optB88-vdW": 0.44, "RPBE": 0.32}, {"member": "C54-TiSi₂(111)", "rev-vdW-DF2": 0.39, "r²SCAN+rVV10": 0.45, "optB88-vdW": 0.39, "RPBE": 0.38}, {"member": "C54-TiSi₂(131)", "rev-vdW-DF2": 0.01, "r²SCAN+rVV10": 0.03, "optB88-vdW": 0.01, "RPBE": 0.02}, {"member": "Ti₅Si₃(0001)", "note": "Further bonds part past its top. SiCl2OCH(CH3)2* has no spin in r²SCAN+rVV10, which would make the slab a stronger magnet. Its energy includes rev-vdW-DF2's change with spin less the clean slab's, of -0.01 eV. SiCl2OCH(CH3)2* had the program's warning on its electronic state: unconfirmed state. SiClOCH(CH3)2* has no spin in r²SCAN+rVV10, which would make the slab a stronger magnet. Its energy includes rev-vdW-DF2's change with spin less the clean slab's, of -0.01 eV. SiClOCH(CH3)2* had the program's warning on its electronic state: unconfirmed state. Cl* has no spin in r²SCAN+rVV10, which would make the slab a stronger magnet. Its energy includes rev-vdW-DF2's change with spin less the clean slab's, of -0.03 eV. Cl* had the program's warning on its electronic state: unconfirmed state. The top has no spin in r²SCAN+rVV10, which would make the slab a stronger magnet. Its energy includes rev-vdW-DF2's change with spin less the clean slab's, of -0.02 eV. The top had the program's warning on its electronic state: unconfirmed state.", "r²SCAN+rVV10": 0.92, "optB88-vdW": 0.87, "RPBE": 0.75}]}]}